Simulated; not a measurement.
{"formula": "Sr2NpSe4", "space_group": "Pbam", "property": "relaxed structure and formation energy", "method": {"name": "r²SCAN+rVV10", "program": "dft", "known_error": "On compounds of Pa to Cm in our tests, with or without rVV10, it missed over 50 measured formation enthalpies by 0.07 to 0.08 eV per atom and 147 volumes by 2.2% on average."}, "notes": ["A learned potential took the relaxation's first steps, and DFT finished it. No distortion of lower symmetry was looked for, except any that an order of spins or orbitals brings, so the crystal may be unstable against one.", "The values with spin–orbit coupling rest on a further run, with no atom moved and the spins started along c. All the others leave it out. With Pa to Cm we haven't tested the coupling's effect on the formation energy against measurement, and it can differ much between functionals and between programs.", "The hull is built from a list of measured and predicted phases of these elements, in the same method. Most of those were relaxed by a learned potential and then loosely by DFT, which in a few left the potential's cell as it was.", "In our tests the cohesive energies of Th to Cm missed by up to 1 eV per atom.", "A label such as Se1 counts that element's sites, in the structure's order.", "Our list of phases has no other structure of this formula, so none was compared.", "A partly filled 5f shell has several states in r²SCAN, and a calculation can end in one that is up to 0.1 eV per atom above the lowest, with another gap and another ranking of the magnetic orders.", "The moments on neptunium are the spins alone, without the orbital moment, which opposes the spin and is usually as large or larger. The real moments on neptunium, and their order, may be quite different, or they may vanish.", "Neptunium has no stable isotope, so this crystal is radioactive.", "r²SCAN+rVV10 can choose the wrong magnetic order, or give one to a crystal that really has none."], "structure": {"cell": {"a": 7.67, "b": 12.478, "c": 4.361}, "sites": [["Sr", "4g", 0.0882, 0.3168, 0], ["Np", "2b", 0, 0, 0.5], ["Se", "4g", 0.233, 0.0493, 0], ["Se", "4h", 0.1312, 0.7933, 0.5]], "relaxed_in": "r²SCAN+rVV10", "before_relaxation": {"source": "a calculated one from the Alexandria database", "space_group": "Pbam", "cell": {"a": 7.716, "b": 12.616, "c": 4.395}, "sites": [["Sr", "4g", 0.0878, 0.3167, 0], ["Np", "2b", 0, 0, 0.5], ["Se", "4g", 0.2303, 0.0484, 0], ["Se", "4h", 0.1311, 0.7938, 0.5]]}}, "values": {"formation_energy_eV_per_atom": -2.049, "energy_above_hull_meV_per_atom": 20, "cohesive_energy_eV_per_atom": 4.85, "band_gap_eV": 1.2, "gap_is_direct": false, "least_direct_gap_eV": 1.21, "density_g_per_cm3": 5.79, "volume_Å3_per_atom": 29.82, "magnetic_order": "antiferromagnetic", "kind_of_order_is_decided_in_this_method": true, "net_moment_μB_per_formula_unit": 0.0, "formation_energy_with_spin_orbit_eV_per_atom": -2.043, "band_gap_with_spin_orbit_eV": 1.11, "dimensions_of_bonding": 3, "is_polar": false, "nearest_neighbours_Å": {"Np–Se": 2.77, "Sr–Se": 3.08}, "neighbours": {"Sr": "7 Se at 3.08 to 3.52 Å", "Np": "6 Se (2 at 2.77 and 4 at 2.89 Å) [NpSe₆ octahedron, angles 82 to 98°]", "Se1": "2 Np at 2.89 Å (98° apart) and 3 Sr (1 at 3.20, 1 at 3.21 and 1 at 3.52 Å)", "Se2": "1 Np at 2.77 Å and 4 Sr at 3.08 Å"}, "lowest_mixture_of_other_formulas": [{"formula": "SrSe", "space_group": "Fm-3m", "share_of_atoms": 0.571, "formation_energy_eV_per_atom": -2.388, "structure_is_from": "the Materials Project"}, {"formula": "NpSe2", "space_group": "Pbcm", "share_of_atoms": 0.429, "formation_energy_eV_per_atom": -1.643, "structure_is_by_analogy": true}], "energy_above_that_mixture_meV_per_atom": 20}, "notes_on_the_results": {"notes": ["Through its 7 Se, Sr shares faces with 2 Sr, edges with 3 Sr and 4 Np, and corners with 6 Sr and 2 Np. Through its 6 Se, Np shares edges with 8 Sr and 2 Np, and corners with 4 Sr.", "The formation energy is relative to fcc Sr (ferromagnetic in r²SCAN+rVV10, unlike the real metal; the moments lower that metal by about 8 meV per Sr atom), α-Np and trigonal Se.", "The band gap is indirect, from the zone-boundary point k = (0.5, 0.5, 0.5) to the zone-boundary point k = (0.5, 0, 0.5). At their nearest, the two edges' k-points lie 0.25 Å⁻¹ apart. The least direct gap lies at the zone-boundary point k = (0.5, 0.5, 0.5). r²SCAN puts the filled 5f levels of neptunium too high and the empty ones too low, so the real gap may be much wider than r²SCAN's. Here k is in the reciprocal axes of the conventional cell."]}, "run_times": {"relaxation_and_ground_state": ["The learned potential PET-OMat, first guess at the structure, which DFT may not use (14 atoms): 10 s on 4 vCPUs (AMD EPYC).", "r²SCAN+rVV10 single point, 7 runs (spin-polarised): from 97 s (28 atoms, 8 k-points, light settings) to 4.3 min (14 atoms, 30 k-points) on 4 vCPUs (Intel Xeon), summing to 20 min.", "r²SCAN+rVV10 single point, 3 runs (spin-polarised): from 1.8 min (28 atoms, 15 k-points, light settings) to 2.7 min (14 atoms, 135 k-points) on 16 vCPUs (Intel Xeon), summing to 7.2 min.", "r²SCAN+rVV10 relaxation (14 atoms, 30 k-points, spin-polarised, 6 steps): 3.2 min on 16 vCPUs (Intel Xeon).", "r²SCAN+rVV10 single point with band energies, 3 runs (14 atoms, spin-polarised): from 81 s (16 k-points, bands at 13 k-points) to 3.6 min (135 k-points, bands at 59 k-points) on 16 vCPUs (Intel Xeon), summing to 7.6 min.", "r²SCAN+rVV10+SOC single point with band energies (14 atoms, 16 k-points, bands at 13 k-points): 3.0 min on 16 vCPUs (AMD EPYC).", "Together these used 7.0 vCPU-hours."]}}